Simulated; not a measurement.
{"formula": "CdAlAsSe", "space_group": "R3m", "property": "point defect", "of": {"defect": "N on Se's site"}, "method": {"name": "HSE06 supercell at one k-point, with the atoms held where r²SCAN+rVV10 left them after a search in PBEsol, and corrected for its size", "program": "VASP 6.6.1, with our DFT code for the band gap and the permittivities, and pydefect 0.10.1 for the correction", "known_error": "Only two deep acceptors' levels were checked, which were 0.06 and 0.13 eV deeper than measured."}, "notes": ["Charges from +1 to −1 were calculated, in a supercell of 48 atoms whose images lie 11.0 Å apart. There, at one mean-value k-point, away from Γ, VASP relaxed eight defect structures with PBEsol, and then, with r²SCAN+rVV10, the best at each charge that the defect held. A relaxation stops, often at its first step in the second functional, once it is predicted to gain under 4 meV more in the first or 8 meV in the second, and that gain is counted. One that runs out of steps may have up to 50 meV left. The size correction (after Kumagai and Oba) uses a static permittivity of 10.0 to 10.5 by axis.", "Only the nearest neighbours are listed, so longer bonds may be left out.", "A shallow level's depth isn't the hybrid's own, since the model takes its mass and permittivity from the study in r²SCAN.", "The remaining notes are on the crystal's structure and ground state.", "The gap in r²SCAN+rVV10 is typically 20 to 30% too narrow, by our tests."], "structure": {"cell": {"a": 4.104, "c": 20.663}, "sites": [["Cd", "3a", 0, 0, 0], ["Al", "3a", 0, 0, 0.4935], ["As", "3a", 0, 0, 0.1254], ["Se", "3a", 0, 0, 0.6105]], "relaxed_in": "r²SCAN+rVV10", "starting_structure": "a calculated one, made by putting other elements into a structure from the Materials Project or the Crystallography Open Database and relaxing it with the learned potential PET-OMat"}, "values": {"host_band_gap_eV": 2.01, "stable_charges": [0, -1], "transition_levels": [{"charges": "0/-1", "above_valence_band_eV": 0.07, "below_conduction_band_eV": 1.93, "kind": "shallow acceptor"}]}, "ground_state": {"method": "r²SCAN+rVV10", "program": "our DFT code", "energy_above_hull_meV_per_atom": 11, "magnetic_order": "none"}, "notes_on_the_results": {"notes": ["VASP then ran HSE06 on three of the defect's structures and on the perfect cell, with the atoms held. Those are the states that were stable in r²SCAN or might become so, and the hybrid hasn't tested any other charge. The valence-band top is the perfect cell's highest level, moved by r²SCAN's step from its k-point to the true top, and the gap of 2.0 eV is HSE06's by our DFT code.", "As the Fermi level rises through the gap, the defect's charge goes from 0 to −1. (0/−1) is shallow: no deeper state of its hole was found, and a hydrogen-like model with a calculated band mass of 0.54 free-electron masses binds it by roughly 0.071 eV. No positive state was found to be stable in the gap.", "Counting from the valence-band top, the study from r²SCAN+rVV10's energies, in the same gap, has (0/−1) shallow, about 0.071 eV from the valence-band top by a hydrogen-like model.", "At a charge of −1, it has 1 Al at 1.83 Å and 3 Cd at 2.21 Å, where Se had 1 Al at 2.42 Å and 3 Cd at 2.64 Å.", "These further numbers aren't settled. Another state at a charge of 0 isn't counted, since some of the charge is in a band. If it is counted, then by HSE06's own states, at 0 and −1, (0/−1) lies 0.14 eV above the valence-band top. The energy of so spread a hole depends on the cell. At its one k-point, the perfect crystal's highest filled level lies 0.19 eV below the valence-band top, and the hole gains up to 0.11 eV by exchange with itself."]}, "run_times": {"this_property": ["Our DFT code, r²SCAN single point, 2 runs (4 atoms): 6 s (108 k-points) and 7 s (400 k-points) on 4 vCPUs (Intel Xeon 6975P-C).", "Our DFT code, r²SCAN single point with band energies, 3 runs (4 atoms): from 4 s (108 k-points, bands at 3 k-points) to 10 s (108 k-points, bands at 68 k-points) on 4 vCPUs, summing to 21 s.", "Our DFT code, HSE06 single point (4 atoms, 108 k-points): 13 s on 16 vCPUs (AMD EPYC).", "Our DFT code, r²SCAN DFPT Γ-point phonons, permittivity and Born charges with their ground state (4 atoms, 196 k-points, 9×9×9 k-mesh for the density and further k-points of its own for the field's response): 78 s on 4 vCPUs (AMD EPYC).", "pydefect, finite-size charge corrections, 11 runs: 2 to 3 s each on 4 vCPUs, summing to 25 s.", "Its runs, timed or not, include those on the perfect crystal, and the semilocal search for the defect's structures."]}}